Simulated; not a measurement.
{"formula": "MgF2", "space_group": "P4_2/mnm", "property": "the electronic and static permittivities, Born charges and optical vibrations at Γ", "method": {"name": "the dielectric response, starting from the crystal as relaxed in PBEsol", "program": "our DFT code", "run_in": "PBEsol", "as_run": ["Our DFT code calculated the response to a field and the vibrations at Γ by perturbation theory in PBEsol, for the relaxed crystal."], "by_quantity": ["birefringence: PBEsol, of the electrons alone, at long wavelengths; in size", "refractive index: PBEsol, of the electrons alone, at long wavelengths"], "in_general": "Perturbation theory gives the electronic permittivity and, except in most magnets, the Born charges. Where it can't take the ground state's functional, another stands in. Harmonic vibrations give the ions' part. Against measurements, r²SCAN's electronic permittivity was typically 5% off (HSE06's 2%), at worst 31% high or 66% low, and the top frequency 3%. Across 120 crystals, r²SCAN's static permittivity was typically 4% off below 20, and 21% above. Our DFT code gives the electrons' response and force constants. A repeat uses VASP. Our own scripts take slopes where runs give only forces or Berry phases, impose symmetry and sum rules, find the modes, and apply Gonze and Lee's formulas."}, "notes": ["Our DFT code calculated the response to a field and the vibrations at Γ by perturbation theory in PBEsol, for the relaxed crystal."], "values": {"electronic_permittivity": 2.04, "static_permittivity": 5.4, "refractive_index": 1.428, "birefringence": 0.013, "lowest_optical_vibration_at_Γ_in_cm⁻¹": 84, "highest_vibration_at_Γ_without_the_longitudinal_shift_in_cm⁻¹": 500, "highest_vibration_at_Γ_with_the_longitudinal_shift_in_cm⁻¹": 605}, "structure": {"cell": {"a": 4.639, "c": 3.063}, "sites": [["Mg", "2a", 0, 0, 0], ["F", "4f", 0.3034, 0.3034, 0]], "relaxed_in": "PBEsol", "starting_structure": "a measured one from the Crystallography Open Database"}, "notes_on_the_results": {"notes": ["Electronic permittivity ε∞, with the ions held: 2.03 in the plane of a and b and 2.07 along c, with a mean of 2.04. Well below the gap and above the vibrations, the mean gives a refractive index of 1.428, and the birefringence is 0.013, with the higher index for a field along c.", "Born charges in e, as means over directions: Mg +2.01, F −1.01 (principal values −1.20, −1.04 and −0.78).", "Static permittivity, with the ions free and the cell held: 5.73 in the plane of a and b and 4.85 along c, with a mean of 5.44. Of the 3.40 that the ions add to the mean, 1.49 comes from the vibration at 234 cm⁻¹ (kinetic energy 72% F and 28% Mg), 0.93 from that at 394 cm⁻¹ (61% Mg and 39% F) and 0.82 from that at 443 cm⁻¹ (64% F and 36% Mg). The polar vibrations' mean frequency, weighted by what each adds and taken over inverse squares, is 297 cm⁻¹.", "Optical vibrations at Γ, without the longitudinal shift, in cm⁻¹: 84, 199, 234* (×2), 286, 286 (×2), 394*, 397, 402* (×2), 417, 443* (×2), 500. Those marked * are infrared-active. The lowest one's kinetic energy is 100% F, and the highest one's 100% F. With the field that a long polar wave brings, the highest frequency in any direction is 605 cm⁻¹, and that vibration's kinetic energy is 61% Mg and 39% F."]}, "run_times": {"this_calculation": ["Our DFT code, PBEsol DFPT Γ-point phonons, permittivity and Born charges with their ground state (6 atoms, 128 k-points): 15 s on 4 vCPUs (Intel Xeon)."]}}